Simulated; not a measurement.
{"formula": "BiScSe3", "space_group": "P2_1/m", "property": "effective masses", "method": {"name": "r²SCAN+rVV10 without spin–orbit coupling or phonons, as the bare bands' conductivity masses, averaged over each edge's carriers at 300 K", "program": "The DFT code and BoltzTraP2 26.3.1", "known_error": "Without spin–orbit coupling, masses in compounds of Tl, Pb, Bi, Po or At can be far off, and in our tests on two lead chalcogenides were about four times the measured ones or more."}, "notes": ["A carrier's mass is the harmonic mean over directions.", "The distance to the next band is the least at one k-point, among the states within 0.1 eV of the edge.", "Spin–orbit coupling on its heavy atoms can change the masses markedly.", "Coordinates of k are in the reciprocal axes of the conventional cell.", "The remaining notes are on the crystal's structure and ground state.", "Without spin–orbit coupling, the gap in r²SCAN+rVV10 of a compound of Pb, Bi or Po can be far wider than the real one, as it is in PbTe and Bi₂Te₃.", "With spin–orbit coupling a gap in r²SCAN+rVV10 is usually too narrow, so it needn't be nearer the real one than the gap without."], "values": {"electron_mass_mₑ": 0.67, "electron_masses_by_direction_mₑ": {"at 31° from the normal to the ab plane": 0.36, "along b": 0.72, "at 31° from a": 3.0}, "electron_density_of_states_mass_mₑ": 1.3, "effective_density_of_conduction_states_at_300_K_per_cm3": 3.7e+19, "conduction_bottom_at": "near k = (0.16, 0, −0.08)", "distance_to_the_next_conduction_band_eV": 0.38, "hole_mass_mₑ": 0.56, "hole_masses_by_direction_mₑ": {"normal to the ab plane": 0.29, "along b": 0.97, "along a": 1.1}, "hole_density_of_states_mass_mₑ": 1.2, "effective_density_of_valence_states_at_300_K_per_cm3": 3.2e+19, "valence_top_at": "near k = (0.13, 0.02, 0.46)", "distance_to_the_next_valence_band_eV": 0.21}, "structure": {"cell": {"a": 6.723, "b": 3.975, "c": 10.41, "beta": 100.09}, "sites": [["Bi", "2e", 0.1511, 0.25, 0.1483], ["Sc", "2e", 0.2656, 0.25, 0.5148], ["Se", "2e", 0.5364, 0.25, 0.3467], ["Se", "2e", 0.7367, 0.25, 1.0144], ["Se", "2e", 0.9466, 0.25, 0.6388]], "relaxed_in": "r²SCAN+rVV10", "starting_structure": "a calculated one from the Alexandria database"}, "ground_state": {"method": "r²SCAN+rVV10", "program": "dft", "energy_above_hull_meV_per_atom": 35, "magnetic_order": "none"}, "run_times": {"this_property": ["r²SCAN+rVV10 single point with band energies, 6 runs (10 atoms, 36 k-points): from 6 s (bands at 59 k-points) to 13 s (bands at 320 k-points) on 16 vCPUs (AMD EPYC), summing to 60 s.", "r²SCAN+rVV10 single point with band energies (10 atoms, 36 k-points, bands at 2 k-points): 9 s on 4 vCPUs (AMD EPYC).", "BoltzTraP2, band interpolation and Boltzmann transport (10 atoms, 5 bands, 747 irreducible k-points): 32 s on 4 vCPUs (AMD EPYC).", "Together these used 19 vCPU-minutes."]}}